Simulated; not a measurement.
{"formula": "BaCr2AsO10", "space_group": "P-1", "property": "band gap", "method": {"name": "HSE06, without phonons or spin–orbit coupling, but for the values that name the coupling", "program": "dft", "known_error": "We have no test on chromates, and in our tests on 35 oxides of other early transition metals with wide gaps, HSE06 lay 1.0 eV above the measured edge of absorption on average."}, "notes": ["The chromate ion also absorbs light below this gap, by an excitation within the ion, so the gap is no edge of absorption.", "HSE06's band edges were sought on its k-mesh, at points where the ground state's bands lie at or near their edges, and where its own levels pointed to a narrower gap. So a place that symmetry doesn't fix is usually taken from those bands, and is only rough.", "Coordinates of k are in the reciprocal axes of the conventional cell."], "caution": "The crystal's structure or ground state is in some doubt; see the notes after the results.", "structure": {"cell": {"a": 7.413, "b": 7.959, "c": 8.327, "alpha": 119.79, "beta": 92.47, "gamma": 100.44}, "sites": [["Ba", "2i", 0.2189, 0.3435, 0.2911], ["Cr", "2i", 0.0791, 0.7745, 0.201], ["Cr", "2i", 0.2935, 0.8912, 0.7466], ["As", "2i", 0.3542, 0.2841, 0.7235], ["O", "2i", 0.0406, 0.6964, 0.9822], ["O", "2i", 0.1306, 0.3055, 0.7285], ["O", "2i", 0.1437, 0.0134, 0.3202], ["O", "2i", 0.1429, 0.6898, 0.5958], ["O", "2i", 0.2323, 0.6784, 0.2433], ["O", "2i", 0.2004, 0.0184, 0.9248], ["O", "2i", 0.3638, 0.0451, 0.6463], ["O", "2i", 0.4582, 0.3947, 0.9644], ["O", "2i", 0.4479, 0.3875, 0.6111], ["O", "2i", 0.4725, 0.8372, 0.8031]], "relaxed_in": "r²SCAN", "starting_structure": "a calculated one from the Alexandria database"}, "values": {"band_gap_eV": 4.08, "gap_type": "indirect", "valence_top_at": "Γ", "conduction_bottom_at": "zone-boundary point k = (0.5, 0, 0)", "least_direct_gap_eV": 4.12, "least_direct_gap_at": "near k = (−0.23, 0.1, 0.01)", "band_gap_with_spin_orbit_eV": 4.08}, "ground_state": {"method": "r²SCAN", "program": "dft", "energy_above_hull_meV_per_atom": 57, "band_gap_eV": 2.85, "magnetic_order": "none"}, "notes_on_the_results": {"notes": ["Spin–orbit coupling doesn't change the gap in r²SCAN on this structure, and so is taken not to change HSE06's.", "The remaining notes are on the crystal's structure and ground state.", "The crystal's relaxation moved far from the starting structure."]}, "run_times": {"this_property": ["HSE06 single point with band energies (28 atoms, 3×3×3 k-mesh, bands at 11 k-points): 47 s on 16 vCPUs (AMD EPYC).", "r²SCAN+SOC single point with band energies (28 atoms, 3×3×3 k-mesh, with a search for the band edges over many further k-points): 32 s on 16 vCPUs (AMD EPYC).", "Together these used 21 vCPU-minutes.", "Of these, the runs added for a study of the band edges with spin–orbit coupling (methods run: r²SCAN+SOC) used 8.5 vCPU-minutes.", "A calculation may also rest on runs that weren't added for it."]}}